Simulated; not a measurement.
{"series": "ZrO2 with 2 La on cation sites and 2 X on cation sites, in a cell of 32 formula units, stress-free", "what_changes": "the element X", "about": "These values are gathered from the members' own records, and the series may have further members that aren't given here. A pair of members is compared in the methods that have both. The methods disagree on it if two put it in opposite orders, each by more than any stated margin, and it's otherwise too close to tell if one is within that margin. Signs are counted likewise. A percentage is null where the mean size is within the margin. Agreement between methods doesn't show that they're right.", "quantities": [{"quantity": "the monoclinic (P2₁/c) phase's energy over the polar phase's, in meV per formula unit", "methods_and_checks": ["DFT, from structures that the learned potential PET-MAD proposed. Each semilocal functional has its own relaxations, and any other method is a single point on those of r²SCAN+rVV10. The nearest checks against measurements follow, for r²SCAN+rVV10. The tetragonal phase's energy over the monoclinic's at 0 K, against the heats of that change in hot HfO2 and ZrO2: 28% too high on 2 values (mark 30%); the change is 98% off. This missed our marks. Whether the dopants with which one lab found a high remanent polarisation (Y, La, Sr, Ba, Nd, Sm and Er) favour polar over monoclinic HfO2, at 6.25%, more than those with a low one (Al, Ga, In, Mg, Co and Ni): 42 of 42 pairs go the right way. This met our marks. The order within either group wasn't tested. Which way HfO2's phases move with more Y, Sr, Ba, Mg or Ce, against experiment: 5 of 6 go the right way. This met our marks. The wrong one is Mg's."], "members": [{"member": "Nb", "r²SCAN+rVV10": -14.9, "r²SCAN": -30.4, "PBEsol": -33.2, "LDA": -19.7, "HSE06": -40.3}, {"member": "Ta", "r²SCAN+rVV10": -16.2, "r²SCAN": -32.0, "PBEsol": -34.5, "LDA": -20.6, "HSE06": -41.9}, {"member": "V", "note": "No value, as the polar phase relaxed to a structure nearer to the tetragonal phase."}], "agreement": {"margin": 2.0, "all methods": {"on_each_member's_sign": {"agree": 2, "disagree": 0}, "on_each_pair's_order": {"agree": 0, "disagree": 0, "too_close_to_tell": 1}}, "r²SCAN against r²SCAN+rVV10": {"on_each_member's_sign": {"agree": 2, "disagree": 0}, "on_each_pair's_order": {"agree": 0, "disagree": 0, "too_close_to_tell": 1}, "mean_difference": -15.6, "mean_absolute_difference_as_percent_of_the_mean_size": 100.6, "mean_absolute_difference_in_changes_between_members_as_percent_of_their_mean_size": null}, "PBEsol against r²SCAN+rVV10": {"on_each_member's_sign": {"agree": 2, "disagree": 0}, "on_each_pair's_order": {"agree": 0, "disagree": 0, "too_close_to_tell": 1}, "mean_difference": -18.3, "mean_absolute_difference_as_percent_of_the_mean_size": 117.7, "mean_absolute_difference_in_changes_between_members_as_percent_of_their_mean_size": null}, "LDA against r²SCAN+rVV10": {"on_each_member's_sign": {"agree": 2, "disagree": 0}, "on_each_pair's_order": {"agree": 0, "disagree": 0, "too_close_to_tell": 1}, "mean_difference": -4.6, "mean_absolute_difference_as_percent_of_the_mean_size": 29.6, "mean_absolute_difference_in_changes_between_members_as_percent_of_their_mean_size": null}, "HSE06 against r²SCAN+rVV10": {"on_each_member's_sign": {"agree": 2, "disagree": 0}, "on_each_pair's_order": {"agree": 0, "disagree": 0, "too_close_to_tell": 1}, "mean_difference": -25.5, "mean_absolute_difference_as_percent_of_the_mean_size": 164.3, "mean_absolute_difference_in_changes_between_members_as_percent_of_their_mean_size": null}}}, {"quantity": "the tetragonal (P4₂/nmc) phase's energy over the polar phase's, in meV per formula unit", "methods_and_checks": ["DFT, from structures that the learned potential PET-MAD proposed. Each semilocal functional has its own relaxations, and any other method is a single point on those of r²SCAN+rVV10. The nearest checks against measurements follow, for r²SCAN+rVV10. The tetragonal phase's energy over the monoclinic's at 0 K, against the heats of that change in hot HfO2 and ZrO2: 28% too high on 2 values (mark 30%); the change is 98% off. This missed our marks. Whether the dopants with which one lab found a high remanent polarisation (Y, La, Sr, Ba, Nd, Sm and Er) favour polar over monoclinic HfO2, at 6.25%, more than those with a low one (Al, Ga, In, Mg, Co and Ni): 42 of 42 pairs go the right way. This met our marks. The order within either group wasn't tested. Which way HfO2's phases move with more Y, Sr, Ba, Mg or Ce, against experiment: 5 of 6 go the right way. This met our marks. The wrong one is Mg's."], "members": [{"member": "Nb", "r²SCAN+rVV10": 1.3, "r²SCAN": 4.2, "PBEsol": 1.9, "LDA": -11.2, "HSE06": 5.4}, {"member": "Ta", "r²SCAN+rVV10": 7.6, "r²SCAN": 9.5, "PBEsol": 8.0, "LDA": -5.8, "HSE06": 12.1}, {"member": "V", "note": "No value, as the polar phase relaxed to a structure nearer to the tetragonal phase."}], "agreement": {"margin": 2.0, "all methods": {"on_each_member's_sign": {"agree": 0, "disagree": 2}, "on_each_pair's_order": {"agree": 1, "disagree": 0}}, "r²SCAN against r²SCAN+rVV10": {"on_each_member's_sign": {"agree": 1, "disagree": 0, "too_close_to_tell": 1}, "on_each_pair's_order": {"agree": 1, "disagree": 0}, "mean_difference": 2.4, "mean_absolute_difference_as_percent_of_the_mean_size": 53.9, "mean_absolute_difference_in_changes_between_members_as_percent_of_their_mean_size": 15.9}, "PBEsol against r²SCAN+rVV10": {"on_each_member's_sign": {"agree": 1, "disagree": 0, "too_close_to_tell": 1}, "on_each_pair's_order": {"agree": 1, "disagree": 0}, "mean_difference": 0.5, "mean_absolute_difference_as_percent_of_the_mean_size": 11.2, "mean_absolute_difference_in_changes_between_members_as_percent_of_their_mean_size": 3.2}, "LDA against r²SCAN+rVV10": {"on_each_member's_sign": {"agree": 0, "disagree": 1, "too_close_to_tell": 1}, "on_each_pair's_order": {"agree": 1, "disagree": 0}, "mean_difference": -12.9, "mean_absolute_difference_as_percent_of_the_mean_size": 291.0, "mean_absolute_difference_in_changes_between_members_as_percent_of_their_mean_size": 14.3}, "HSE06 against r²SCAN+rVV10": {"on_each_member's_sign": {"agree": 1, "disagree": 0, "too_close_to_tell": 1}, "on_each_pair's_order": {"agree": 1, "disagree": 0}, "mean_difference": 4.3, "mean_absolute_difference_as_percent_of_the_mean_size": 96.6, "mean_absolute_difference_in_changes_between_members_as_percent_of_their_mean_size": 6.3}}}, {"quantity": "the polar phase's gap, in eV", "methods_and_checks": ["DFT, from structures that the learned potential PET-MAD proposed. Each semilocal functional has its own relaxations, and any other method is a single point on those of r²SCAN+rVV10. The gap counts a defect's level. The nearest checks against measurements follow. The HSE06 gap, against a film of Hf0.5Zr0.5O2: 6% too high on 1 value (mark 10%). This met our marks."], "members": [{"member": "Nb", "r²SCAN+rVV10": 3.54, "r²SCAN": 3.56, "PBEsol": 3.12, "LDA": 3.12, "HSE06": 4.63}, {"member": "Ta", "r²SCAN+rVV10": 4.11, "r²SCAN": 4.12, "PBEsol": 3.6, "LDA": 3.59, "HSE06": 5.22}, {"member": "V", "note": "No value, as the polar phase relaxed to a structure nearer to the tetragonal phase."}], "agreement": {"margin": 0.03, "all methods": {"on_each_member's_sign": {"agree": 2, "disagree": 0}, "on_each_pair's_order": {"agree": 1, "disagree": 0}}, "r²SCAN against r²SCAN+rVV10": {"on_each_member's_sign": {"agree": 2, "disagree": 0}, "on_each_pair's_order": {"agree": 1, "disagree": 0}, "mean_difference": 0.015, "mean_absolute_difference_as_percent_of_the_mean_size": 0.4, "mean_absolute_difference_in_changes_between_members_as_percent_of_their_mean_size": 1.8}, "PBEsol against r²SCAN+rVV10": {"on_each_member's_sign": {"agree": 2, "disagree": 0}, "on_each_pair's_order": {"agree": 1, "disagree": 0}, "mean_difference": -0.465, "mean_absolute_difference_as_percent_of_the_mean_size": 12.2, "mean_absolute_difference_in_changes_between_members_as_percent_of_their_mean_size": 15.8}, "LDA against r²SCAN+rVV10": {"on_each_member's_sign": {"agree": 2, "disagree": 0}, "on_each_pair's_order": {"agree": 1, "disagree": 0}, "mean_difference": -0.47, "mean_absolute_difference_as_percent_of_the_mean_size": 12.3, "mean_absolute_difference_in_changes_between_members_as_percent_of_their_mean_size": 17.5}, "HSE06 against r²SCAN+rVV10": {"on_each_member's_sign": {"agree": 2, "disagree": 0}, "on_each_pair's_order": {"agree": 1, "disagree": 0}, "mean_difference": 1.1, "mean_absolute_difference_in_changes_between_members_as_percent_of_their_mean_size": 3.5}}}, {"quantity": "the barrier to uniform reversal by the tetragonal structure, in meV per formula unit", "methods_and_checks": ["DFT, from structures that the learned potential PET-MAD proposed. Each semilocal functional has its own relaxations, and any other method is a single point on those of r²SCAN+rVV10. A barrier is its top over the starting state, so it leaves out the larger climb from any lower structure on the way. Barriers have no measured values. The nearest checks against measurements follow, for r²SCAN+rVV10. The steepest slope of a uniform reversal's energy against its polarisation, on the route where it's least, against the coercive fields along c of (111) HfO2 films with Ce, Y or Zr: 7.7 times as large on 5 values (mark 50%). This missed our marks. Films switch by nuclei and moving walls."], "members": [{"member": "Nb", "note": "Its own record lists a doubt. The free path reaches the same state as the route by the tetragonal structure over a lower top whose rows are also in step, so that band's barrier may be only an upper bound. The rest of the free path needn't be uniform, though.", "r²SCAN": 21.7, "PBEsol": 23.2, "LDA": 22.6, "HSE06": 20.6}, {"member": "Ta", "note": "Its own record lists a doubt. The free path reaches the same state as the route by the tetragonal structure over a lower top whose rows are also in step, so that band's barrier may be only an upper bound. The rest of the free path needn't be uniform, though.", "r²SCAN": 26.5, "PBEsol": 28.4, "LDA": 26.3, "HSE06": 27.3}, {"member": "V", "note": "No value, as the polar phase relaxed to a structure nearer to the tetragonal phase."}]}, {"quantity": "the barrier to uniform reversal across the cation planes, in meV per formula unit", "methods_and_checks": ["DFT, from structures that the learned potential PET-MAD proposed. Each semilocal functional has its own relaxations, and any other method is a single point on those of r²SCAN+rVV10. A barrier is its top over the starting state, so it leaves out the larger climb from any lower structure on the way. Barriers have no measured values. The nearest checks against measurements follow, for r²SCAN+rVV10. The steepest slope of a uniform reversal's energy against its polarisation, on the route where it's least, against the coercive fields along c of (111) HfO2 films with Ce, Y or Zr: 7.7 times as large on 5 values (mark 50%). This missed our marks. Films switch by nuclei and moving walls."], "members": [{"member": "Nb", "r²SCAN+rVV10": 115.6, "r²SCAN": 127.3, "PBEsol": 119.3, "LDA": 117.5, "HSE06": 146.3}, {"member": "Ta", "r²SCAN+rVV10": 118.8, "r²SCAN": 130.3, "PBEsol": 122.8, "LDA": 121.0, "HSE06": 150.3}, {"member": "V", "note": "No value, as the polar phase relaxed to a structure nearer to the tetragonal phase."}], "agreement": {"margin": 2.0, "all methods": {"on_each_member's_sign": {"agree": 2, "disagree": 0}, "on_each_pair's_order": {"agree": 1, "disagree": 0}}, "r²SCAN against r²SCAN+rVV10": {"on_each_member's_sign": {"agree": 2, "disagree": 0}, "on_each_pair's_order": {"agree": 1, "disagree": 0}, "mean_difference": 11.6, "mean_absolute_difference_as_percent_of_the_mean_size": 9.9, "mean_absolute_difference_in_changes_between_members_as_percent_of_their_mean_size": 6.2}, "PBEsol against r²SCAN+rVV10": {"on_each_member's_sign": {"agree": 2, "disagree": 0}, "on_each_pair's_order": {"agree": 1, "disagree": 0}, "mean_difference": 3.85, "mean_absolute_difference_as_percent_of_the_mean_size": 3.3, "mean_absolute_difference_in_changes_between_members_as_percent_of_their_mean_size": 9.4}, "LDA against r²SCAN+rVV10": {"on_each_member's_sign": {"agree": 2, "disagree": 0}, "on_each_pair's_order": {"agree": 1, "disagree": 0}, "mean_difference": 2.05, "mean_absolute_difference_as_percent_of_the_mean_size": 1.7, "mean_absolute_difference_in_changes_between_members_as_percent_of_their_mean_size": 9.4}, "HSE06 against r²SCAN+rVV10": {"on_each_member's_sign": {"agree": 2, "disagree": 0}, "on_each_pair's_order": {"agree": 1, "disagree": 0}, "mean_difference": 31.1, "mean_absolute_difference_as_percent_of_the_mean_size": 26.5, "mean_absolute_difference_in_changes_between_members_as_percent_of_their_mean_size": 25.0}}}, {"quantity": "the barrier on the lowest free path found, in meV per formula unit", "methods_and_checks": ["DFT, from structures that the learned potential PET-MAD proposed. Each semilocal functional has its own relaxations, and any other method is a single point on those of r²SCAN+rVV10. A barrier is its top over the starting state, so it leaves out the larger climb from any lower structure on the way. On a free path the rows of atoms needn't reverse in step, so its barrier depends on the cell's size. The main method is r²SCAN+rVV10. The other methods have only the saddle that is highest in the main one. Barriers have no measured values. The nearest checks against measurements follow, for r²SCAN+rVV10. The steepest slope of a uniform reversal's energy against its polarisation, on the route where it's least, against the coercive fields along c of (111) HfO2 films with Ce, Y or Zr: 7.7 times as large on 5 values (mark 50%). This missed our marks. Films switch by nuclei and moving walls."], "members": [{"member": "Nb", "note": "Its rows are in step at its top.", "r²SCAN+rVV10": 19.1, "r²SCAN": 17.2, "PBEsol": 19.3, "LDA": 17.6, "HSE06": 16.8}, {"member": "Ta", "note": "Its rows are in step at its top.", "r²SCAN+rVV10": 23.3, "r²SCAN": 20.7, "PBEsol": 23.2, "LDA": 20.4, "HSE06": 22.1}, {"member": "V", "note": "No value, as the polar phase relaxed to a structure nearer to the tetragonal phase."}], "agreement": {"margin": 2.0, "all methods": {"on_each_member's_sign": {"agree": 2, "disagree": 0}, "on_each_pair's_order": {"agree": 1, "disagree": 0}}, "r²SCAN against r²SCAN+rVV10": {"on_each_member's_sign": {"agree": 2, "disagree": 0}, "on_each_pair's_order": {"agree": 1, "disagree": 0}, "mean_difference": -2.25, "mean_absolute_difference_as_percent_of_the_mean_size": 10.6, "mean_absolute_difference_in_changes_between_members_as_percent_of_their_mean_size": 16.7}, "PBEsol against r²SCAN+rVV10": {"on_each_member's_sign": {"agree": 2, "disagree": 0}, "on_each_pair's_order": {"agree": 1, "disagree": 0}, "mean_difference": 0.05, "mean_absolute_difference_as_percent_of_the_mean_size": 0.7, "mean_absolute_difference_in_changes_between_members_as_percent_of_their_mean_size": 7.1}, "LDA against r²SCAN+rVV10": {"on_each_member's_sign": {"agree": 2, "disagree": 0}, "on_each_pair's_order": {"agree": 1, "disagree": 0}, "mean_difference": -2.2, "mean_absolute_difference_as_percent_of_the_mean_size": 10.4, "mean_absolute_difference_in_changes_between_members_as_percent_of_their_mean_size": 33.3}, "HSE06 against r²SCAN+rVV10": {"on_each_member's_sign": {"agree": 2, "disagree": 0}, "on_each_pair's_order": {"agree": 1, "disagree": 0}, "mean_difference": -1.75, "mean_absolute_difference_as_percent_of_the_mean_size": 8.3, "mean_absolute_difference_in_changes_between_members_as_percent_of_their_mean_size": 26.2}}}, {"quantity": "the polarisation that reverses by the tetragonal structure, in μC/cm²", "methods_and_checks": ["DFT, from structures that the learned potential PET-MAD proposed. Each semilocal functional has its own relaxations, and any other method is a single point on those of r²SCAN+rVV10. The nearest checks against measurements follow, for r²SCAN+rVV10. The polarisation by the tetragonal route, against spontaneous ones inferred from Y-doped HfO2 films: 12% off on 3 values (mark 20%). This met our marks. That polarisation, against √3 times the remanent one of (111) HfO2 films with Ce, Y or Zr: 2.1 times as large on 5 values (mark 20%); the changes are 46% off; 2 of 2 go the right way. This missed our marks. A remanent value counts only the part of a film that is polar and switches."], "members": [{"member": "Nb", "r²SCAN+rVV10": 51.3, "r²SCAN": 48.7, "PBEsol": 51.9, "LDA": 54.0}, {"member": "Ta", "r²SCAN+rVV10": 51.3, "r²SCAN": 48.9, "PBEsol": 51.9, "LDA": 53.9}, {"member": "V", "note": "No value, as the polar phase relaxed to a structure nearer to the tetragonal phase."}], "agreement": {"margin": 0.3, "all methods": {"on_each_member's_sign": {"agree": 2, "disagree": 0}, "on_each_pair's_order": {"agree": 0, "disagree": 0, "too_close_to_tell": 1}}, "r²SCAN against r²SCAN+rVV10": {"on_each_member's_sign": {"agree": 2, "disagree": 0}, "on_each_pair's_order": {"agree": 0, "disagree": 0, "too_close_to_tell": 1}, "mean_difference": -2.5, "mean_absolute_difference_as_percent_of_the_mean_size": 4.9, "mean_absolute_difference_in_changes_between_members_as_percent_of_their_mean_size": null}, "PBEsol against r²SCAN+rVV10": {"on_each_member's_sign": {"agree": 2, "disagree": 0}, "on_each_pair's_order": {"agree": 0, "disagree": 0, "too_close_to_tell": 1}, "mean_difference": 0.6, "mean_absolute_difference_as_percent_of_the_mean_size": 1.2, "mean_absolute_difference_in_changes_between_members_as_percent_of_their_mean_size": null}, "LDA against r²SCAN+rVV10": {"on_each_member's_sign": {"agree": 2, "disagree": 0}, "on_each_pair's_order": {"agree": 0, "disagree": 0, "too_close_to_tell": 1}, "mean_difference": 2.65, "mean_absolute_difference_as_percent_of_the_mean_size": 5.2, "mean_absolute_difference_in_changes_between_members_as_percent_of_their_mean_size": null}}}, {"quantity": "the polarisation that reverses across the cation planes, in μC/cm²", "methods_and_checks": ["DFT, from structures that the learned potential PET-MAD proposed. Each semilocal functional has its own relaxations, and any other method is a single point on those of r²SCAN+rVV10. The nearest checks against measurements follow, for r²SCAN+rVV10. The polarisation by the tetragonal route, against spontaneous ones inferred from Y-doped HfO2 films: 12% off on 3 values (mark 20%). This met our marks. That polarisation, against √3 times the remanent one of (111) HfO2 films with Ce, Y or Zr: 2.1 times as large on 5 values (mark 20%); the changes are 46% off; 2 of 2 go the right way. This missed our marks. A remanent value counts only the part of a film that is polar and switches."], "members": [{"member": "Nb", "r²SCAN+rVV10": 67.2, "r²SCAN": 69.2, "PBEsol": 67.3, "LDA": 67.0}, {"member": "Ta", "r²SCAN+rVV10": 67.2, "r²SCAN": 68.9, "PBEsol": 67.3, "LDA": 67.1}, {"member": "V", "note": "No value, as the polar phase relaxed to a structure nearer to the tetragonal phase."}], "agreement": {"margin": 0.3, "all methods": {"on_each_member's_sign": {"agree": 2, "disagree": 0}, "on_each_pair's_order": {"agree": 0, "disagree": 0, "too_close_to_tell": 1}}, "r²SCAN against r²SCAN+rVV10": {"on_each_member's_sign": {"agree": 2, "disagree": 0}, "on_each_pair's_order": {"agree": 0, "disagree": 0, "too_close_to_tell": 1}, "mean_difference": 1.85, "mean_absolute_difference_as_percent_of_the_mean_size": 2.8, "mean_absolute_difference_in_changes_between_members_as_percent_of_their_mean_size": null}, "PBEsol against r²SCAN+rVV10": {"on_each_member's_sign": {"agree": 2, "disagree": 0}, "on_each_pair's_order": {"agree": 0, "disagree": 0, "too_close_to_tell": 1}, "mean_difference": 0.1, "mean_absolute_difference_as_percent_of_the_mean_size": 0.1, "mean_absolute_difference_in_changes_between_members_as_percent_of_their_mean_size": null}, "LDA against r²SCAN+rVV10": {"on_each_member's_sign": {"agree": 2, "disagree": 0}, "on_each_pair's_order": {"agree": 0, "disagree": 0, "too_close_to_tell": 1}, "mean_difference": -0.15, "mean_absolute_difference_as_percent_of_the_mean_size": 0.2, "mean_absolute_difference_in_changes_between_members_as_percent_of_their_mean_size": null}}}]}